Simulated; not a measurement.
{"step": "O3* → O2* + O*", "covered_by": "(MeCp)*, 3 in the cell, or 1.7 a nm²", "abbreviations": {"MeCp": "methylcyclopentadienyl, C6H7"}, "face": "Rh(211)", "about": "Part of a network of reactions for the thermal atomic layer deposition of Rh on itself. The slab was cut from the crystal at rev-vdW-DF2's lattice (a = 3.811 Å), and is 8.4 Å thick, with its lowest 50% of atoms held. It has (111) terraces three atoms wide, between (100) steps. In rev-vdW-DF2's tests of this slab with Cl, CO and an adatom, a finer k-mesh than the energies' moved an energy of adsorption by up to 0.02 eV (1.3%), a wider cell (where the site was the same) by 0.006 eV (0.4%), and more held layers by 0.03 eV (1.7%), where the percentages are of those energies' mean size. The clean slab has no moment in rev-vdW-DF2, but r²SCAN+rVV10 has a magnetic state that is 2 meV an atom lower, which isn't used.", "method": "Plane-wave PAW DFT in our DFT code. rev-vdW-DF2 made the structures and vibrations, from starts that learned potentials proposed, and r²SCAN+rVV10, optB88-vdW and RPBE are single points on those structures. optB88-vdW is close kin to rev-vdW-DF2, so their agreement shows little. RPBE has no dispersion, so it binds large fragments too weakly, to the slab and to each other. A star marks what is adsorbed. Energies are electronic, with no zero-point energy unless they say so. PET-MAD ran with D3 dispersion. The slab is Rh120, with its lowest 60 atoms held, in a cell of 1.78 nm² by 25 Å, with a dipole correction. Its k-mesh is 2×2 shifted for structures and 2×2 shifted for energies, which are extrapolated from a Gaussian smearing of 0.2 eV. Each energy had a search for lower electronic states. rev-vdW-DF2's also tested for a magnet, and the other methods have spin only where it found one. In a bond or a structure the slab's atoms are marked (s) and the layer's (l), and z is from the slab's highest atom under the layer alone. Atoms count as bonded within 1.22 times the sum of their covalent radii plus 0.1 Å, and hollows of different stacking aren't told apart. Wavenumbers are with the slab held still, so by the reduced mass the stretch of a bond to one of its atoms is too low, by up to about half where that atom is much the lighter. The layer is held still too, so the stretch of a heavy atom's bond to one of its light atoms can be several times too low. The layer's copies are spectators, and whatever the equation names is added to them. Every structure has that same count, which stay whole on the slab but are arranged anew, and its energy is taken against the layer alone, as its own search arranged it, which needn't be the lowest way. What is added can squeeze the spectators into the rest of a small cell, which can cost more than on a wide face at this coverage. Only a metal atom that is added, bare or in a complex, may bond to spectators, and not if one of its ligands is their like. Any other bond to one counts as another species, and so as another step. Whether such a layer would form, or last at a process's temperature, isn't tested here. Each reactant and product is at its lowest found, in a cell of its own with the whole layer. But O3* was sought by landing the free molecule, so a lower form may lie behind a barrier. A path may pass through such a form, and the values still count from the given one.", "the_layer_alone_in_rev-vdW-DF2": {"copies_by_their_bonds": {"C to 1 Rh (×5)": 3}}, "search": "The learned potential PET-MAD began 18 scans and 40 guesses with the bonds half made, tried tops in 80 further arrangements of the spectators, and refined the lowest. DFT tried 3 of its lowest paths, and a lower one may exist. Moves between sites, of the spectators too, are taken to be faster than the step.", "known_errors": ["Against 15 barriers of small molecules on Ru, Rh, Ir and NiAl, derived from measurements (three are those of functionals that match molecular beams, one of them RPBE), the mean absolute error was 0.41 eV (46% of the mean size) in rev-vdW-DF2, 0.50 (55%) in r²SCAN+rVV10, 0.35 (39%) in optB88-vdW and 0.16 (18%) in RPBE. On average rev-vdW-DF2 put the 7 from the gas 0.56 eV (77%) too low, the 5 splittings on the surface 0.29 eV (31%) too low and the 3 recombinations 0.28 eV (22%) too high. In rev-vdW-DF2, 29 differences between them of over 0.2 eV (0.87 on average) were 58% off, and 86% had the right sign. So rev-vdW-DF2 missed our pass mark (0.2 eV and 25%, with differences under 50% off and 85% right in sign). RPBE met it. Trends between faces are barely tested. No measured case had a halogen, a precursor or a large ligand, or was on Mo or a silicide.", "That check is of clean faces. Among spectators only two values were checked, water's binding among O on Ru and CO's barrier to burning among O on Rh (with 0.44 of a layer, against the measured 0.5), and the mean absolute error was 0.18 eV (20% of the mean size) in rev-vdW-DF2, 0.33 (37%) in r²SCAN+rVV10, 0.18 (21%) in optB88-vdW and 0.27 (30%) in RPBE. These are too few for a pass.", "A lower arrangement may exist. A fragment that is no step's reactant has seldom had such a start.", "Of 161 random states and tops on covered faces, a search twice as long from another seed found one lower by over 0.1 eV for 29 (18%), by 1.12 eV at most, and only a higher one for 25. It found one for 1 of the 2 that had none.", "In 14 random cases with no spin in the narrower cells, VASP's r²SCAN+rVV10 gave the saddles' heights over their two ends within 0.008 eV of this program's on average (1.0% of their mean size), and 0.04 eV at worst."], "outcome": "In DFT a rough band between a minimum of the reactants and one of the products showed no saddle above both, so the top is the highest minimum on it.", "top_above_the_reactants_eV": {"covered": {"rev-vdW-DF2": 0.09, "r²SCAN+rVV10": 0.05, "optB88-vdW": 0.07, "RPBE": 0.28, "range": "0.23 eV, 188% of their mean size (0.04 eV without RPBE)"}}, "top_above_the_free_molecule_eV": {"covered": {"rev-vdW-DF2": -3.23, "r²SCAN+rVV10": -3.59, "optB88-vdW": -3.36, "RPBE": -2.35, "range": "1.24 eV, 40% of their mean size (0.36 eV without RPBE)", "signs": "agree"}}, "top_above_the_products_eV": {"covered": {"rev-vdW-DF2": 2.81, "r²SCAN+rVV10": 2.96, "optB88-vdW": 2.8, "RPBE": 2.79, "range": "0.17 eV, 6% of their mean size (0.16 eV without RPBE)"}}, "reaction_energy_eV": {"covered": {"rev-vdW-DF2": -2.72, "r²SCAN+rVV10": -2.91, "optB88-vdW": -2.72, "RPBE": -2.52, "range": "0.39 eV, 14% of their mean size (0.19 eV without RPBE)", "signs": "agree"}}, "entrance": "PET-MAD pressed the molecule through the layer onto the slab and lifted it off in several ways, and DFT relaxed only the highest point of the lowest one or two, with the height of its centre held and springs that keep its bonds from stretching far, which can raise it. A point whose layer then moved by over 0.8 Å is passed over, so the easiest way in may be lower. It lay 5.8 Å from the slab, and at -0.50 eV against the free molecule in rev-vdW-DF2. So no clear barrier over the gas was seen, but the potential may hide one further in.", "rates": {"about": "By transition-state theory, at kT/h over the highest in free energy of the top and the two sides, with no tunnelling, diffusion or count of equivalent paths. Where two fragments meet, a constant is per site, and is to be multiplied by both coverages. The adsorbate's atoms vibrate harmonically on a rigid slab, with imaginary modes and those under 50 cm⁻¹ raised to that, which understates the entropy of what is loosely bound. They leave out the layer's own vibrations and the entropy of its arrangements.", "°C": [200, 300, 400], "forward": {"rev-vdW-DF2_zero_point_change_to_the_top_eV": 0.0, "rev-vdW-DF2_prefactor_over_the_top_at_300_°C_per_s": "1.2e+13", "log10_rate_constant_per_s": {"rev-vdW-DF2": [12.0, 12.3, 12.5], "r²SCAN+rVV10": [12.5, 12.6, 12.8], "optB88-vdW": [12.2, 12.4, 12.6], "RPBE": [10.0, 10.6, 11.1], "range": [2.5, 2.0, 1.7], "range_without_RPBE": [0.5, 0.3, 0.3]}}, "backward": {"rev-vdW-DF2_zero_point_change_to_the_top_eV": -0.03, "rev-vdW-DF2_prefactor_over_the_top_at_300_°C_per_s": "1.7e+14", "log10_rate_constant_per_s": {"rev-vdW-DF2": [-15.5, -10.2, -6.4], "r²SCAN+rVV10": [-17.1, -11.5, -7.6], "optB88-vdW": [-15.3, -10.1, -6.3], "RPBE": [-15.3, -10.0, -6.3], "range": [1.8, 1.5, 1.3], "range_without_RPBE": [1.8, 1.4, 1.3]}}, "from_the_gas": {"about": "Of an ideal gas that is trapped at every collision, and then either leaves or takes this step, on 15 sites a nm². It assumes a free way to where the path begins, which may be a ready hole in the layer, so the real chance may be orders of magnitude lower.", "collisions_per_site_and_s_at_10_Pa": [12000.0, 11000.0, 9800.0], "log10_chance_per_collision_if_the_way_in_is_free": {"rev-vdW-DF2": [0.0, 0.0, 0.0], "r²SCAN+rVV10": [0.0, 0.0, 0.0], "optB88-vdW": [0.0, 0.0, 0.0], "RPBE": [0.0, 0.0, 0.0], "range": [0.0, 0.0, 0.0], "range_without_RPBE": [0.0, 0.0, 0.0]}}}, "in_rev-vdW-DF2": {"apart": {"O3*": "O to 1 Rh (×2)", "O*": "O to 3 Rh", "O2*": "O to 1 Rh (×2)"}, "along_the_path": {"before": {"eV_against_the_top_on_the_structures_mesh": 0.0, "parting_O2–O3_Å": 1.43, "bonded": "O to 1 Rh (×2)"}, "top": {"eV_against_the_top_on_the_structures_mesh": 0.0, "parting_O2–O3_Å": 1.43, "bonded": "O to 1 Rh (×2)"}, "after": {"eV_against_the_top_on_the_structures_mesh": -0.96, "parting_O2–O3_Å": 4.09, "bonded": "O to 2 Rh; O to 1 Rh"}}, "at_the_top": {"bonds_to_the_slab_Å": {"O1–Rh(s)": [1.94], "O3–Rh(s)": [1.95]}, "own_bonds_Å": {"O1–O2": 1.43, "O2–O3": 1.43}, "bader_charge_e": -0.85, "bader_charges_e": {"O1": -0.41, "O2": -0.03, "O3": -0.41}, "work_function_eV": {"the_layer_alone": 4.05, "with_it": 4.34}, "wavenumbers_cm-1": "34 57 121 173 252 386 458 534 745", "to_the_nearest_spectators_Å": ["O2–H(l) 2.59", "O3–H(l) 2.94", "O3–H(l) 2.98"], "structure_Å": "O1 0.00 0.00 1.79; O2 0.46 1.31 2.12; O3 -0.48 2.32 1.79; Rh(s) -0.66 -0.34 -0.01; Rh(s) -1.21 2.34 -0.02; H(l) 2.87 0.44 1.70; H(l) -0.74 5.17 2.48; H(l) 1.71 4.34 1.68"}}, "notes": ["On the clean face's lowest proposed path DFT found no saddle, as it only falls towards the products, so there is no top to compare.", "Some of the clean face's values are from a cell of another width."], "doubts": ["Some of these results are doubtful; see the notes after them."], "notes_on_the_results": {"doubts": ["In rev-vdW-DF2 2 of 4 starts of O3* didn't stay as they were. The lowest of those became O2* + O*, 1.98 eV below the given state, which may be short-lived.", "On PET-MAD 35 of 56 starts of O3* broke up, so it may split where it reaches the slab, as most of those starts put it in a ready hole in the layer. Its state is only the lowest that stayed whole.", "On PET-MAD 9 of 56 starts of O2* broke up, so it may split where it reaches the slab, as most of those starts put it in a ready hole in the layer. Its state is only the lowest that stayed whole."]}, "run_times": ["a search for a fragment's layers with the learned potential PET-MAD (250 atoms): 10,582 s on 16 vCPUs (AMD EPYC).", "anneals by molecular dynamics, and relaxations with a learned potential, and not DFT (159 atoms): 96 s on one shared H100.", "relaxations with a learned potential, and not DFT (159 atoms): 2 s on one shared H100.", "rev-vdW-DF2 relaxation of a slab in our DFT code, 5 runs (159 atoms): 323 to 1,196 s each on 16 vCPUs (AMD EPYC).", "rev-vdW-DF2 single point on a slab in our DFT code, with a search for lower electronic states, 4 runs (159 to 162 atoms): 113 to 1,054 s each on 16 vCPUs (AMD EPYC, Intel Xeon).", "a search for a fragment's poses with the learned potential PET-MAD (123 atoms): 1,705 s on 16 vCPUs (Intel Xeon).", "a search for a step's saddles with the learned potential PET-MAD, 2 runs (123 to 162 atoms): 1,768 to 3,076 s each on 16 vCPUs (Intel Xeon).", "a search for a fragment's poses among spectators with the learned potential PET-MAD (162 atoms): 1,519 s on 16 vCPUs (Intel Xeon).", "rev-vdW-DF2 search for a saddle and its ends in our DFT code, with the learned potential PET-MAD choosing the steps (162 atoms): 8,187 s on 16 vCPUs (AMD EPYC).", "r²SCAN+rVV10 single point on a slab in our DFT code, with a search for lower electronic states, 2 runs (159 to 162 atoms): 340 to 660 s each on 16 vCPUs (AMD EPYC, Intel Xeon).", "optB88-vdW single point on a slab in our DFT code, with a search for lower electronic states, 2 runs (159 to 162 atoms): 94 to 123 s each on 16 vCPUs (AMD EPYC).", "RPBE single point on a slab in our DFT code, with a search for lower electronic states, 2 runs (159 to 162 atoms): 101 to 156 s each on 16 vCPUs (AMD EPYC, Intel Xeon).", "rev-vdW-DF2 force constants of an adsorbate by finite differences in our DFT code (162 atoms): 875 s on 16 vCPUs (AMD EPYC)."]}